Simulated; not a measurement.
{"formula": "Ca(AsF6)2", "space_group": "P-4m2", "property": "effective masses", "method": {"name": "r²SCAN+rVV10 without spin–orbit coupling or phonons, as the bare bands' conductivity masses, averaged over each edge's carriers at 300 K", "program": "The DFT code and BoltzTraP2 26.3.1", "known_error": "We have no test on bands as narrow as its holes', whose masses depend strongly on the functional, and whose real carriers often hop as small polarons, while in our tests the electrons' masses of 12 semiconductors were 8% off HSE06's."}, "notes": ["A carrier's mass is the harmonic mean over directions.", "The distance to the next band is the least at one k-point, among the states within 0.1 eV of the edge.", "The remaining notes are on the crystal's structure and ground state.", "The gap of a halide in r²SCAN+rVV10 is typically 25 to 35% too narrow, by our tests."], "values": {"electron_mass_mₑ": 0.85, "electron_masses_by_direction_mₑ": {"in the ab plane": 0.84, "along c": 0.87}, "electron_density_of_states_mass_mₑ": 0.83, "effective_density_of_conduction_states_at_300_K_per_cm3": 1.9e+19, "conduction_bottom_at": "Γ", "distance_to_the_next_conduction_band_eV": 1.05, "hole_mass_mₑ": 6.1, "hole_masses_by_direction_mₑ": {"in the ab plane": 8.5, "along c": 3.9}, "hole_density_of_states_mass_mₑ": 7.6, "effective_density_of_valence_states_at_300_K_per_cm3": 5.3e+20, "valence_top_at": "M", "distance_to_the_next_valence_band_eV": 0.0}, "structure": {"cell": {"a": 5.281, "c": 7.47}, "sites": [["Ca", "1a", 0, 0, 0], ["As", "2g", 0, 0.5, 0.2522], ["F", "2g", 0, 0.5, 0.0123], ["F", "2g", 0, 0.5, 0.4778], ["F", "8l", 0.2269, 0.2619, 0.2347]], "relaxed_in": "r²SCAN+rVV10", "starting_structure": "a calculated one from the Materials Project"}, "ground_state": {"method": "r²SCAN+rVV10", "program": "dft", "energy_above_hull_meV_per_atom": 42, "magnetic_order": "none"}, "notes_on_the_results": {"notes": ["The remaining notes are on the crystal's structure and ground state.", "The crystal lies 42 meV per atom above another structure of this formula, one built by analogy with a form of MnAs₂F₁₂, in space group I-42d."]}, "run_times": {"this_property": ["r²SCAN+rVV10 single point with band energies (15 atoms, 75 k-points, bands at 39 k-points): 17 s on 4 vCPUs (AMD EPYC).", "r²SCAN+rVV10 single point with band energies, 4 runs (15 atoms, 75 k-points): from 9 s (bands at 51 k-points) to 19 s (bands at 320 k-points) on 16 vCPUs (AMD EPYC), summing to 53 s.", "BoltzTraP2, band interpolation and Boltzmann transport (15 atoms, 7 bands, 232 irreducible k-points): 4 s on 4 vCPUs (AMD EPYC).", "Together these used 16 vCPU-minutes."]}}